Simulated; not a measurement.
{"formula": "Rb2SnO2", "space_group": "P2_12_12_1", "property": "Bader charges", "method": {"name": "r²SCAN, with Bader's analysis of the density", "program": "our DFT code", "known_error": "In our tests on over 100 crystals, our DFT code's and VASP's mean charges of an element differed by 0.01 e in the median, and by about 0.3 e at most, in perchlorates, where our DFT code's match a calculation with all the electrons."}, "notes": ["A Bader charge is not an oxidation state: in a salt it's usually smaller, and in an alloy it also counts how the atoms share the space.", "Our own script averages the atoms' charges, and gives any maximum of the density on a bond between two like atoms of a non-metal or metalloid to those atoms.", "The values leave out spin–orbit coupling.", "The remaining notes are on the crystal's structure and ground state.", "The gap in r²SCAN is typically 20 to 30% too narrow, by our tests."], "structure": {"cell": {"a": 5.776, "b": 7.503, "c": 11.277}, "sites": [["Rb", "4a", -0.0092, 0.107, 0.417], ["Rb", "4a", -0.0055, 0.6443, 0.7615], ["Sn", "4a", -0.0056, 0.6105, 0.4421], ["O", "4a", -0.0171, 0.4169, 0.564], ["O", "4a", 0.1527, 0.8028, 0.5475]], "relaxed_in": "r²SCAN", "starting_structure": "a measured one from the Crystallography Open Database"}, "values": {"mean_charges_e": {"Rb": 0.81, "Sn": 1.15, "O": -1.38}, "mean_basin_volumes_Å3": {"Rb": 27.7, "Sn": 31.3, "O": 17.8}}, "ground_state": {"method": "r²SCAN", "program": "our DFT code", "energy_above_hull_meV_per_atom": 0, "magnetic_order": "none"}, "run_times": {"this_property": ["Our DFT code, r²SCAN single point with Bader charges (20 atoms, 80 k-points): 57 s on 4 vCPUs (AMD EPYC)."]}}